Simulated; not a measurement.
{"step": "HCOOH* + F* → HCOO* + HF*", "face": "Ir(100)", "about": "Part of a network of reactions for the thermal atomic layer deposition of Ir on itself. The slab was cut from the crystal at rev-vdW-DF2's lattice (a = 3.859 Å), and is 7.7 Å thick, with its lowest 60% of atoms held. In rev-vdW-DF2 its surface energy is 22% above that of the lowest face that was tried, (111). In rev-vdW-DF2's tests of this slab with Cl, CO and an adatom, a finer k-mesh than the energies' moved an energy of adsorption by up to 0.009 eV (0.5%), a wider cell (where the site was the same) by 0.02 eV (0.9%), and more held layers by 0.06 eV (3.3%), where the percentages are of those energies' mean size. This face is as it was cut. A real clean Ir(100) takes on a denser, nearly hexagonal top layer, which many adsorbates undo, and which wasn't calculated.", "method": "Plane-wave PAW DFT in our DFT code. rev-vdW-DF2 made the structures and vibrations, from starts that learned potentials proposed, and r²SCAN+rVV10, optB88-vdW and RPBE are single points on those structures. optB88-vdW is close kin to rev-vdW-DF2, so their agreement shows little, and RPBE has no dispersion, so it binds large fragments too weakly. A star marks what is adsorbed. Each fragment is alone in its cell on a clean face, where a film that grows is crowded and rough. Energies are electronic, with no zero-point energy unless they say so. The slab is Ir80, with its lowest 48 atoms held, in a cell of 1.19 nm² by 25 Å, with a dipole correction. Its k-mesh is 2×2 shifted for structures and 3×3 shifted for energies, which are extrapolated from a Gaussian smearing of 0.2 eV. Each energy had a search for lower electronic states. rev-vdW-DF2's also tested for a magnet, and the other methods have spin only where it found one. Wavenumbers are with the slab held still, so by the reduced mass the stretch of a bond to one of its atoms is too low, by up to about half where that atom is much the lighter. Reactants and products are each at their lowest found, and apart, from runs that aren't among those timed here. Atoms count as bonded within 1.22 times the sum of their covalent radii plus 0.1 Å, and hollows of different stacking aren't told apart.", "search": "The learned potential PET-MAD began 18 scans and 40 guesses with the bonds half made, and refined the lowest, which it also tried at 24 other places. Another learned potential climbed from 32 copies of the lowest tops. DFT tried 4 of the lowest paths, and a lower one may exist. Moves between sites and conformers are taken to be faster than the step. One calculator jumped between all these structures, which is the likely cause of any warning on its trajectory's energy.", "known_errors": ["Against 15 barriers of small molecules on Ru, Rh, Ir and NiAl, derived from measurements (three are those of functionals that match molecular beams, one of them RPBE), the mean absolute error was 0.41 eV (46% of the mean size) in rev-vdW-DF2, 0.50 (55%) in r²SCAN+rVV10, 0.35 (39%) in optB88-vdW and 0.16 (18%) in RPBE. On average rev-vdW-DF2 put the 7 from the gas 0.56 eV (77%) too low, the 5 splittings on the surface 0.29 eV (31%) too low and the 3 recombinations 0.28 eV (22%) too high. In rev-vdW-DF2, 29 differences between them of over 0.2 eV (0.87 on average) were 58% off, and 86% had the right sign. So rev-vdW-DF2 missed our pass mark (0.2 eV and 25%, with differences under 50% off and 85% right in sign). RPBE met it. Trends between faces are barely tested. No measured case had a halogen, a precursor or a large ligand, or was on Mo or a silicide.", "A random 162 steps were searched again on PET-MAD alone, about three times as hard and from another seed. In rev-vdW-DF2 its top was over 0.1 eV lower (about 14% of a typical barrier) in 24, and that much higher in 11. Only 10 of the lower ones were converged saddles that lead to the products, and those were at most 0.5 eV lower.", "As a test of the program alone, VASP made r²SCAN+rVV10 single points on the same structures for 1099 steps of smaller fragments without spin. Its barriers differed from our DFT code's by a mean 0.004 eV (0.6% of their mean size), and by at most 0.03."], "outcome": "The top is a saddle that was converged on DFT's forces, with a negative curvature along its mode. DFT relaxations from its two sides gave the structures before and after it. Those could stop at 0.05 eV/Å, so either may be a shelf and no true minimum.", "top_above_the_reactants_eV": {"rev-vdW-DF2": -0.09, "r²SCAN+rVV10": -0.09, "optB88-vdW": -0.02, "RPBE": 0.3, "range": "0.39 eV, 312% of their mean size (0.07 eV without RPBE)"}, "reaction_energy_eV": {"rev-vdW-DF2": -0.34, "r²SCAN+rVV10": -0.24, "optB88-vdW": -0.33, "RPBE": -0.47, "range": "0.23 eV, 67% of their mean size (0.10 eV without RPBE)", "signs": "agree"}, "rates": {"about": "By transition-state theory, at kT/h over the highest in free energy of the top and the two sides, with no tunnelling, diffusion or count of equivalent paths. Where two fragments meet, a constant is per site, and is to be multiplied by both coverages. The adsorbate's atoms vibrate harmonically on a rigid slab, with imaginary modes and those under 50 cm⁻¹ raised to that, which understates the entropy of what is loosely bound.", "°C": [200, 300, 400], "forward": {"rev-vdW-DF2_zero_point_change_to_the_top_eV": -0.11, "rev-vdW-DF2_prefactor_over_the_top_at_300_°C_per_s": "9.6e+10", "log10_rate_constant_per_s": {"rev-vdW-DF2": [13.0, 12.7, 12.5], "r²SCAN+rVV10": [13.0, 12.7, 12.4], "optB88-vdW": [12.4, 12.1, 11.9], "RPBE": [9.0, 9.3, 9.5], "range": [4.0, 3.4, 3.0], "range_without_RPBE": [0.6, 0.6, 0.6]}}, "backward": {"rev-vdW-DF2_zero_point_change_to_the_top_eV": -0.05, "rev-vdW-DF2_prefactor_over_the_top_at_300_°C_per_s": "2.2e+09", "log10_rate_constant_per_s": {"rev-vdW-DF2": [7.2, 7.6, 7.7], "r²SCAN+rVV10": [8.3, 8.4, 8.4], "optB88-vdW": [6.7, 7.0, 7.3], "RPBE": [1.8, 3.0, 3.8], "range": [6.5, 5.4, 4.6], "range_without_RPBE": [1.6, 1.4, 1.1]}}}, "in_rev-vdW-DF2": {"apart": {"HCOOH*": "O to 1 Ir", "F*": "F to 2 Ir", "HF*": "no bond to the slab", "HCOO*": "O to 1 Ir (×2)"}, "along_the_path": {"before": {"eV_against_the_top_on_the_structures_mesh": -0.05, "parting_O4–H5_Å": 1.03, "forming_H5–F6_Å": 1.53, "bonded": "O to 2 Ir; C to 1 Ir; O to 1 Ir; F to 1 Ir"}, "top": {"eV_against_the_top_on_the_structures_mesh": 0.0, "parting_O4–H5_Å": 1.21, "forming_H5–F6_Å": 1.17, "bonded": "O to 2 Ir; C to 1 Ir; O to 1 Ir; F to 1 Ir"}, "after": {"eV_against_the_top_on_the_structures_mesh": -0.03, "parting_O4–H5_Å": 1.48, "forming_H5–F6_Å": 1.01, "bonded": "O to 2 Ir; C to 1 Ir; O to 1 Ir"}}, "at_the_top": {"bonds_to_the_slab_Å": {"O1–Ir(s)": [2.11, 2.23], "C2–Ir(s)": [2.14], "O4–Ir(s)": [2.1], "F6–Ir(s)": [2.2]}, "own_bonds_Å": {"O1–C2": 1.42, "C2–H3": 1.1, "C2–O4": 1.4, "O4–H5": 1.21, "H5–F6": 1.17}, "bader_charge_e": -1.0, "bader_charges_e": {"O1": -0.91, "C2": 0.85, "H3": 0.09, "O4": -1.01, "H5": 0.66, "F6": -0.67}, "work_function_eV": {"clean": 5.81, "with_it": 5.7}, "d_band_centre_of_the_bonded_atoms_when_clean_eV": -2.02, "largest_move_of_a_slab_atom_Å": 0.09, "wavenumbers_cm-1": "425i 101 178 215 267 361 380 471 493 574 712 811 1013 1077 1225 1245 1396 2929", "structure_Å": "O1 0.00 0.00 1.60; C2 -1.37 -0.27 1.80; H3 -1.48 -0.95 2.67; O4 -2.06 0.94 2.00; H5 -3.25 0.91 2.20; F6 -4.41 1.08 2.17; Ir(s) 0.57 -1.32 0.05; Ir(s) 0.56 1.51 0.06; Ir(s) -2.15 -1.23 0.06; Ir(s) -2.18 1.57 0.00; Ir(s) -4.93 1.49 0.08"}}, "notes": ["In rev-vdW-DF2, r²SCAN+rVV10 the top lies below the reactants or the products, so the barrier is only the rise to the higher of those."], "notes_on_the_results": {"doubts": ["The minimum just before the top, with the reactants side by side, lies 0.18 eV below them apart, so the barrier from there is that much higher."]}, "run_times": ["a search for a fragment's poses with the learned potential PET-MAD (85 atoms): 775 s on 16 vCPUs (Intel Xeon).", "a search for a step's saddles with the learned potential PET-MAD (86 atoms): 1,146 s on 16 vCPUs (Intel Xeon).", "rev-vdW-DF2 search for a saddle and its ends in our DFT code, with the learned potential PET-MAD choosing the steps, 2 runs (86 atoms): 538 to 1,452 s each on 16 vCPUs (AMD EPYC).", "rev-vdW-DF2 relaxation of a slab in our DFT code (80 atoms): 58 s on 16 vCPUs (Intel Xeon).", "rev-vdW-DF2 single point on a slab in our DFT code, with a search for lower electronic states, 3 runs (80 to 86 atoms): 29 to 641 s each on 16 vCPUs (AMD EPYC).", "r²SCAN+rVV10 single point on a slab in our DFT code, with a search for lower electronic states, 2 runs (80 to 86 atoms): 193 to 225 s each on 16 vCPUs (AMD EPYC).", "optB88-vdW single point on a slab in our DFT code, with a search for lower electronic states, 2 runs (80 to 86 atoms): 49 to 108 s each on 16 vCPUs (AMD EPYC, Intel Xeon).", "RPBE single point on a slab in our DFT code, with a search for lower electronic states, 2 runs (80 to 86 atoms): 56 to 158 s each on 16 vCPUs (AMD EPYC, Intel Xeon).", "searches for saddles and their ends with a learned potential, and not DFT (86 atoms): 10 s on one shared H100.", "rev-vdW-DF2 force constants of an adsorbate by finite differences in our DFT code (86 atoms): 854 s on 16 vCPUs (AMD EPYC)."]}